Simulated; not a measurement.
{"formula": "PrIrP", "space_group": "I4_1md", "property": "orbital make-up of the electronic states", "method": {"name": "r²SCAN, with Löwdin's projections of the states", "program": "our DFT code", "known_error": "In our tests on 61 crystals, our DFT code and VASP agreed within 0.05 eV on a centre and 1 point on a share nine times in ten, but another choice of orbitals often changes a share by 10 to 60% of itself, and typically moves a centre by 0.1 eV, or by 0.3 for an early metal's d and 0.7 for a metal's p."}, "notes": ["Our DFT code projects the states on free atoms' orbitals, made orthogonal by Löwdin's method, and our own script averages over energy, so counts and shares are approximate.", "A shell's centre is the mean energy of the middle 80% of its filled states, over all its element's atoms, and its marks are the means around their 10% and 90% points. Its count includes its share of the bonds, so a formally empty shell has one too.", "Energies are from the Fermi level, and states are counted down to −12 eV, or −17 for Pr 5d and P 3p. A shell may have gaps between its marks, so its centre is a mean and needn't be a level. Weight in a distant band can pull a mark far out, and the centre too.", "Densities of states are of both spins, and are converged to about 5%, except beside narrow peaks and in dips. Those at the Fermi level are averaged over about 0.1 eV, so beside a steep edge they take in its tail.", "The rest of the states lies in shells that aren't named, such as most elements' outer s, or in no orbital, as between the atoms. Most metals' empty p shells aren't projected on, so their neighbours' counts and shares take in part of that weight.", "The d shell of Pr is wide enough to take in part of the neighbours' states, so its weight in the filled states and at the Fermi level can be too high.", "These states are calculated without spin–orbit coupling, which would split Ir 5d.", "The remaining notes are on the crystal's structure and ground state.", "A real form can lie above another if it is made at high pressure or temperature. DFT can also misrank two forms, as r²SCAN puts rutile above anatase, and hcp Co above bcc.", "Pr is calculated as trivalent, with its 4f electrons held in the core, so their moment and levels are left out. Its PAW file is pslibrary's, regenerated with an added f projector that was set by agreement with VASP.", "The ground state's values with spin–orbit coupling are our DFT code's without it, plus the changes that VASP finds in r²SCAN, since our DFT code can't add it with our PAW files that hold 4f electrons in the core."], "caution": "The crystal's structure or ground state is in some doubt; see the notes after the results.", "values": {"filled_shells": {"Pr 5d": {"electrons_per_atom": 2.1, "centre_eV": -2.92, "lower_mark_eV": null, "upper_mark_eV": -0.4}, "Ir 5d": {"electrons_per_atom": 8.1, "centre_eV": -2.81, "lower_mark_eV": -5.3, "upper_mark_eV": -1.0}, "P 3p": {"electrons_per_atom": 3.6, "centre_eV": -4.14, "lower_mark_eV": -6.1, "upper_mark_eV": -0.8}}, "states_at_the_fermi_level_per_eV_per_atom": 0.56, "mean_states_per_eV_per_atom_in_ranges_from_the_fermi_level": {"−1.5 to 0 eV": 0.63, "−0.3 to 0 eV": 0.71, "0 to 0.3 eV": 0.5, "0 to 1.5 eV": 0.53}, "shares_at_the_fermi_level_percent": {"Ir 5d": 36, "Pr 5d": 31, "P 3p": 23, "the rest": 10}, "states_at_the_fermi_level_per_eV_per_atom_of_its_element": {"Pr 5d": 0.52, "Ir 5d": 0.6, "P 3p": 0.39}}, "structure": {"cell": {"a": 4.136, "c": 14.181}, "sites": [["Pr", "4a", 0, 0, 0], ["Ir", "4a", 0, 0, 0.4114], ["P", "4a", 0, 0, 0.5792]], "relaxed_in": "r²SCAN", "starting_structure": "a calculated one from the Materials Project"}, "ground_state": {"method": "r²SCAN", "program": "our DFT code", "energy_above_hull_meV_per_atom": 58, "magnetic_order_without_4f_moments": "none"}, "notes_on_the_results": {"notes": ["Part of Pr 5d lies far down, among the s bands, which pull its lower mark down to −7.9 eV, so that isn't given as a value.", "Within 1.5 eV of the Fermi level the density of states, per eV and atom and averaged over about 0.1 eV, is highest (0.86) at −1.10 eV. Within 1.5 eV of the Fermi level it is lowest (0.36) at −0.75 eV.", "The remaining notes are on the crystal's structure and ground state.", "The crystal lies 58 meV per atom above another structure of this formula, one from Alexandria in space group P2_13."]}, "run_times": {"this_property": ["Our DFT code, r²SCAN single point with density of states (6 atoms, 9×9×9 k-mesh, 17×17×17 k-mesh for the density of states): 22 s on 16 vCPUs (AMD EPYC)."]}}